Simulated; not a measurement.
{"formula": "Ba2InSbTe5", "space_group": "Pnma", "property": "relaxed structure and formation energy", "method": {"name": "r²SCAN+rVV10", "program": "dft", "known_error": "On compounds with a large volume per atom in our tests, it missed measured formation enthalpies by 0.06 eV per atom and volumes by 1.7% on average. Its competing phases and elements may have used any of our builds. Put on one zero, their energies agreed within 0.13 meV per atom in nine of ten, but about one magnetic run in fifty ended in another state."}, "notes": ["A learned potential took the relaxation's first steps, and DFT finished it. No distortion of lower symmetry was looked for, except any that an order of spins or orbitals brings, so the crystal may be unstable against one.", "The values with spin–orbit coupling rest on a further run, with no atom moved. All the others leave it out.", "The hull is built from a list of measured and predicted phases of these elements, in the same method. Most of those were relaxed by a learned potential and then loosely by DFT, which in a few left the potential's cell as it was.", "A label such as Ba1 counts that element's sites, in the structure's order.", "The formation energy is relative to bcc Ba, fcc In, rhombohedral Sb and trigonal Te.", "Our list of phases has no other structure of this formula, so none was compared.", "Without spin–orbit coupling, a narrow gap in r²SCAN+rVV10 of a compound of Sb, Te, Hg or Tl can be too wide as well as too narrow."], "values": {"formation_energy_eV_per_atom": -1.129, "energy_above_hull_meV_per_atom": 0, "cohesive_energy_eV_per_atom": 3.62, "band_gap_eV": 0.94, "gap_is_direct": false, "least_direct_gap_eV": 1.05, "density_g_per_cm3": 5.86, "volume_Å3_per_atom": 36.16, "magnetic_order": "none", "formation_energy_with_spin_orbit_eV_per_atom": -1.122, "band_gap_with_spin_orbit_eV": 0.9, "least_direct_gap_with_spin_orbit_eV": 0.95, "dimensions_of_bonding": 3, "is_polar": false, "nearest_neighbours_Å": {"In–Te": 2.77, "Sb–Te": 2.85, "Ba–Te": 3.45}, "neighbours": {"Ba1": "8 Te at 3.45 to 3.92 Å [1 more Te at 4.66 Å]", "Ba2": "8 Te at 3.49 to 3.92 Å", "In": "4 Te (1 at 2.77, 2 at 2.83 and 1 at 2.85 Å) [InTe₄ tetrahedron, angles 96 to 114°]", "Sb": "6 Te at 2.85 to 3.51 Å [SbTe₆ octahedron, uneven bonds, angles 85 to 99°]", "Te1": "2 Sb at 3.01 Å (99° apart) and 3 Ba (1 at 3.52 and 2 at 3.62 Å)", "Te2": "1 Sb at 2.85 Å and 4 Ba (2 at 3.49 and 2 at 3.55 Å)", "Te3": "2 In at 2.83 Å (109° apart), 1 Sb at 3.51 Å and 2 Ba at 3.92 Å", "Te4": "1 In at 2.85 Å, 2 Sb at 3.27 Å and 3 Ba (1 at 3.61 and 2 at 3.69 Å)", "Te5": "1 In at 2.77 Å and 4 Ba (2 at 3.45 and 2 at 3.50 Å)"}, "shortest_distances_of_other_pairs_Å": {"In–Sb": 3.99}, "lowest_mixture_of_other_formulas": [{"formula": "BaSbTe3", "space_group": "P2_12_12_1", "share_of_atoms": 0.417, "formation_energy_eV_per_atom": -0.937, "structure_is_from": "the Materials Project"}, {"formula": "BaIn2Te4", "space_group": "Cccm", "share_of_atoms": 0.389, "formation_energy_eV_per_atom": -0.959, "structure_is_from": "the Materials Project"}, {"formula": "BaTe", "space_group": "Fm-3m", "share_of_atoms": 0.167, "formation_energy_eV_per_atom": -2.114, "structure_is_from": "the Materials Project"}, {"formula": "Sb", "share_of_atoms": 0.028}], "energy_above_that_mixture_meV_per_atom": -13}, "measured": ["Measured at 153 K: a = 13.782 Å, b = 4.573 Å and c = 20.184 Å (Hao et al., Journal of Solid State Chemistry, 2012; COD 1562735). The relaxed volume is 2.4% larger. In the measured cell, the relaxed fractional coordinates put every atom within 0.03 Å of its measured place.", "Measured on Ba2InSbTe5 (orthorhombic): density 6 g/cm³ (153 K, calculated from X-ray cell).", "Measured: volume 35.34 Å³/atom (153 K, diffraction)."], "structure": {"cell": {"a": 13.925, "b": 4.596, "c": 20.345}, "sites": [["Ba", "4c", 0.0509, 0.25, 0.1337], ["Ba", "4c", 0.4268, 0.25, 0.1251], ["In", "4c", 0.3228, 0.25, 0.8178], ["Sb", "4c", 0.2683, 0.25, 0.4655], ["Te", "4c", 0.092, 0.25, 0.9628], ["Te", "4c", 0.2595, 0.25, 0.6055], ["Te", "4c", 0.2904, 0.25, 0.2936], ["Te", "4c", 0.3965, 0.25, 0.9487], ["Te", "4c", 0.4992, 0.25, 0.7554]], "relaxed_in": "r²SCAN+rVV10", "before_relaxation": {"source": "a measured one from the Crystallography Open Database", "space_group": "Pnma", "cell": {"a": 13.782, "b": 4.573, "c": 20.184}, "sites": [["Ba", "4c", 0.0499, 0.25, 0.1346], ["Ba", "4c", 0.4269, 0.25, 0.1252], ["In", "4c", 0.3214, 0.25, 0.8182], ["Sb", "4c", 0.2685, 0.25, 0.4664], ["Te", "4c", 0.0916, 0.25, 0.9631], ["Te", "4c", 0.2603, 0.25, 0.6063], ["Te", "4c", 0.2909, 0.25, 0.2929], ["Te", "4c", 0.3971, 0.25, 0.9487], ["Te", "4c", 0.4983, 0.25, 0.756]]}}, "notes_on_the_results": {"notes": ["Through its 8 Te, Ba1 shares faces with 3 Ba and 1 Sb, edges with 3 Ba and 2 Sb, and corners with 4 Ba, 4 In and 2 Sb. Through its 8 Te, Ba2 shares faces with 3 Ba, edges with 3 Ba, 2 In and 3 Sb, and corners with 4 Ba, 3 In and 3 Sb. Through its 4 Te, In shares edges with 2 Ba and 2 Sb, and corners with 7 Ba and 2 In (In–Te–In 109°). Through its 6 Te, Sb shares a face with 1 Ba, edges with 5 Ba, 2 In and 2 Sb, and corners with 5 Ba.", "The relaxed crystal is itself among the listed phases, one from the Materials Project, and the Materials Project or the COD lists a sample in its space group.", "No moments survive from a start with parallel spins.", "The band gap is indirect, from a point near k = (0, 0.26, 0) to Γ. The least direct gap lies at Γ. Here k is in the reciprocal axes of the conventional cell."]}, "run_times": {"relaxation_and_ground_state": ["The learned potential PET-MAD, first guess at the structure, which DFT may not use (36 atoms): 12 s on 4 vCPUs (AMD EPYC).", "r²SCAN+rVV10 single point (36 atoms, 8 k-points, spin-polarised): 14 s on 16 vCPUs (Intel Xeon 6975P-C).", "r²SCAN+rVV10 single point (36 atoms, 10 k-points): 84 s on 4 vCPUs (Intel Xeon Platinum 8259CL).", "r²SCAN+rVV10 relaxation (36 atoms, 20 k-points, 8 steps): 3.1 min on 4 vCPUs (Intel Xeon 6975P-C).", "r²SCAN+rVV10 relaxation (36 atoms, 32 k-points, 2 steps): 34 s on 16 vCPUs (Intel Xeon).", "r²SCAN+rVV10 single point with band energies (36 atoms, 20 k-points, bands at 42 k-points): 42 s on 16 vCPUs (AMD EPYC).", "r²SCAN+rVV10 single point with band energies (36 atoms, 20 k-points, bands at 21 k-points): 4 s on one H100 GPU.", "r²SCAN+rVV10 single point with band energies (36 atoms, 20 k-points, bands at 15 k-points): 70 s on 4 vCPUs (Intel Xeon 6975P-C).", "r²SCAN+rVV10+SOC single point with band energies (36 atoms, 10 k-points, bands at 12 k-points): 6 s on one H100 GPU.", "Together these used 47 vCPU-minutes and 9 s of an H100."]}}